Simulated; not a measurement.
{"formula": "CuMg3Cl8", "space_group": "C2/m", "property": "band gap", "method": {"name": "HSE06, without phonons or spin–orbit coupling", "program": "dft", "known_error": "In our tests on 44 magnetic insulators of 3d metals, HSE06 missed the measured gap, mostly an edge of absorption, by 0.7 eV on average, and was usually too wide."}, "notes": ["Whether the gap is direct is judged in the zone of the magnetic cell, which is twice as large as the crystal's primitive cell and folds its bands.", "Excitations within a partly filled d shell can absorb light far below this gap.", "The remaining notes are on the crystal's structure and ground state.", "r²SCAN+rVV10 can choose the wrong magnetic order, or give one to a crystal that really has none."], "structure": {"cell": {"a": 12.667, "b": 7.083, "c": 7.09, "beta": 125.07}, "sites": [["Cu", "2a", 0, 0, 0], ["Mg", "2b", 0, 0.5, 0], ["Mg", "4e", 0.25, 0.25, 0], ["Cl", "4i", 0.2628, 0, 0.2491], ["Cl", "4i", 0.2602, 0, 0.7638], ["Cl", "8j", 0.0046, 0.2333, 0.773]], "relaxed_in": "r²SCAN+rVV10", "starting_structure": "a calculated one from the Alexandria database"}, "values": {"band_gap_eV": 2.76, "gap_type": "indirect, but nearly direct", "least_direct_gap_eV": 2.78, "sizes_of_the_largest_moments_within_atomic_spheres_μB": {"Cu": 0.68}}, "ground_state": {"method": "r²SCAN+rVV10", "program": "dft", "energy_above_hull_meV_per_atom": 18, "band_gap_eV": 0.85, "magnetic_order": "antiferromagnetic"}, "run_times": {"this_property": ["HSE06 single point with band energies (24 atoms, 18 k-points, bands at 7 k-points, spin-polarised): 61 s on 32 vCPUs (Intel Xeon)."]}}